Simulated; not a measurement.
{"formula": "Co2O(PO4)", "space_group": "I4_1/amd", "property": "plasma frequency and Fermi velocity", "method": {"name": "r²SCAN+U (U = 2.3 eV on Co)", "program": "The DFT code and BoltzTraP2 26.3.1", "known_error": "In our tests on 28 metals, its plasma frequencies missed the measured ones by 13% in the median and were mostly too high, most of all in the magnets Fe and FeSn, at 1.7 and 2.6 times the measured."}, "notes": ["BoltzTraP2 interpolated the bands from 4291 irreducible k-points. The sums over the Fermi surface are at 300 K, without spin–orbit coupling. The plasma frequency is Drude's, unscreened. All electrons are taken to have one mean free path λ, which isn't calculated. Correlations that make electrons heavier are left out.", "These figures depend on the U, and this method can leave a real Mott insulator metallic.", "These are the figures of the magnetic order that is given, and can change much with that order.", "The remaining notes are on the crystal's structure and ground state.", "A real form can lie above another if it is made at high pressure or temperature. DFT can also misrank two forms, as r²SCAN puts rutile above anatase, and hcp Co above bcc.", "r²SCAN+U can choose the wrong magnetic order, or give one to a crystal that really has none."], "caution": "Some of these results are doubtful; see the notes after them.", "structure": {"origin_choice": 2, "cell": {"a": 5.371, "c": 12.039}, "sites": [["Co", "8c", 0, 0, 0], ["P", "4b", 0, 0.25, 0.375], ["O", "4a", 0, 0.75, 0.125], ["O", "16h", 0, 0.0098, 0.3059]], "relaxed_in": "r²SCAN+U (U = 2.3 eV on Co)", "starting_structure": "a calculated one from the Materials Project"}, "values": {"plasma_frequency_eV": 0.93, "rms_fermi_velocity_1e5_m_per_s": 1.95, "resistivity_times_mean_free_path_1e-16_ohm_m2": 117, "lowest_plasma_frequency_eV": 0.85, "highest_plasma_frequency_eV": 1.08, "resistivity_times_mean_free_path_along_best_axis_1e-16_ohm_m2": 99.1, "resistivity_times_mean_free_path_along_worst_axis_1e-16_ohm_m2": 128}, "ground_state": {"method": "r²SCAN+U", "program": "dft", "energy_above_hull_meV_per_atom": 43, "magnetic_order": "antiferromagnetic"}, "notes_on_the_results": {"notes": ["The plasma frequency is 0.85 eV in the ab plane and 1.08 along c, with a root mean square of 0.93.", "The resistivity times λ is 128 × 10⁻¹⁶ Ω m² in the ab plane and 99.1 along c, with a harmonic mean of 117.", "In this method it has few carriers, whose number rests on a slight overlap of the bands, so these figures are only rough.", "The remaining notes are on the crystal's structure and ground state.", "Another structure of this formula, one from the Materials Project in space group C2/c, lies 23 meV per atom below the crystal.", "The crystal comes out as a metal with its U, which suits insulators: a U favours moments, and an order of charges or orbitals that would open a gap can be missed."]}, "run_times": {"this_property": ["r²SCAN+U single point with band energies, 16 runs (16 atoms, 512 k-points, spin-polarised): from 18 s (bands at 77 k-points) to 49 s (bands at 520 k-points) on 16 vCPUs (AMD EPYC), summing to 10 min.", "BoltzTraP2, band interpolation and Boltzmann transport, 4 runs (16 atoms, 6 bands): from 3 s (77 irreducible k-points) to 11 s (1,352 irreducible k-points) on 4 vCPUs (AMD EPYC), summing to 21 s.", "BoltzTraP2, band interpolation and Boltzmann transport (16 atoms, 6 bands, 4,291 irreducible k-points): 49 s on 32 vCPUs (AMD EPYC).", "Together these used 3.1 vCPU-hours."]}}